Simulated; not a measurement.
{"formula": "C2H9BKN", "space_group": "P2_1/c", "property": "point defect", "of": {"defect": "N vacancy"}, "method": {"name": "DD-RSH-CAM supercell at one k-point, with the atoms held where r²SCAN+rVV10 left them after a search in PBEsol, and corrected for its size", "program": "VASP 6.6.1, with our DFT code for the band gap and the permittivities, and pydefect 0.10.1 for the correction", "known_error": "Seven anion vacancies' levels were 0.2 eV from measured ones on average."}, "notes": ["Charges from +3 to −1 were calculated, in a supercell of 112 atoms whose images lie 10.7 Å apart. There, at one mean-value k-point, away from Γ, VASP relaxed 14 defect structures with PBEsol, and then, with r²SCAN+rVV10, the best at each charge that the defect held. A relaxation stops, often at its first step in the second functional, once it is predicted to gain under 4 meV more in the first or 8 meV in the second, and that gain is counted. One that runs out of steps may have up to 50 meV left. The size correction (after Kumagai and Oba) uses a static permittivity of 3.4 to 3.7 by axis.", "Only the nearest neighbours are listed, so longer bonds may be left out.", "The remaining notes are on the crystal's structure and ground state.", "The gap in r²SCAN+rVV10 is typically 20 to 30% too narrow, by our tests."], "structure": {"cell": {"a": 10.645, "b": 5.347, "c": 9.373, "beta": 95.32}, "sites": [["K", "4e", 0.1387, 0.0264, 0.1841], ["B", "4e", 0.1524, 0.4984, 0.3454], ["C", "4e", 0.3493, 0.1884, 0.9624], ["C", "4e", 0.3632, 0.5868, 0.2664], ["N", "4e", 0.2856, 0.0976, 0.8294], ["H", "4e", 0.092, 0.1617, 0.905], ["H", "4e", 0.0971, 0.5396, 0.2257], ["H", "4e", 0.1509, 0.6958, 0.4172], ["H", "4e", 0.2925, 0.1671, 0.5081], ["H", "4e", 0.3201, 0.6427, 0.1606], ["H", "4e", 0.3679, 0.039, 0.0438], ["H", "4e", 0.377, 0.7578, 0.3333], ["H", "4e", 0.4413, 0.2296, 0.4459], ["H", "4e", 0.4572, 0.5125, 0.2519]], "relaxed_in": "r²SCAN+rVV10", "starting_structure": "a measured one from the Crystallography Open Database"}, "values": {"host_band_gap_eV": 7.51, "stable_charges": [1, 0, -1], "transition_levels": [{"charges": "+1/0", "above_valence_band_eV": 3.2, "below_conduction_band_eV": 4.32}, {"charges": "0/-1", "above_valence_band_eV": 5.1, "below_conduction_band_eV": 2.42}]}, "ground_state": {"method": "r²SCAN+rVV10", "program": "our DFT code", "energy_above_hull_meV_per_atom": 138, "magnetic_order": "none"}, "notes_on_the_results": {"notes": ["VASP then ran DD-RSH-CAM on three of the defect's structures and on the perfect cell, with the atoms held. Those are the states that were stable in r²SCAN or might become so, and the hybrid hasn't tested any other charge. The valence-band top is the perfect cell's highest level, moved by r²SCAN's step from its k-point to the true top, and the gap of 7.5 eV is DD-RSH-CAM's by our DFT code. DD-RSH-CAM's share of exact exchange falls from 100% at short range to 42% at long range, which is the inverse of the crystal's electronic permittivity, and is half way between at 0.4 Å.", "As the Fermi level rises through the gap, the defect's charge goes from +1 to 0, then −1. (+1/0) lies 3.20 eV above the valence-band top and 4.32 eV below the conduction-band bottom. (0/−1) lies 5.10 eV above the valence-band top and 2.42 eV below the conduction-band bottom.", "Counting from the valence-band top, the study from r²SCAN+rVV10's energies, in HSE06's gap of 5.0 eV, has (+1/0) at 1.43 eV; (0/−1) at 3.29 eV. That puts (+1/0) 3.60 eV and (0/−1) 1.73 eV below HSE06's conduction-band bottom.", "At a charge of +1, one H atom nearby moves 1.5 Å towards the site, and then has 1 C at 1.16 Å, while one other H atom moves 1.0 Å, and two C have formed a bond of 1.51 Å. At a charge of 0, with one unpaired electron and 69% of the atoms' spin on one B, one H atom nearby moves 1.4 Å towards the site, and then has 1 C at 1.10 Å, while 3 other H atoms move 0.8 to 1.2 Å, and two C have formed a bond of 1.52 Å. At a charge of −1, one H atom nearby moves 1.6 Å towards the site, and then has 1 C at 1.10 Å, while 3 other H atoms move 0.8 to 1.1 Å.", "The remaining notes are on the crystal's structure and ground state.", "Its volume ends 7% smaller than in the measured structure from which it began. The calculation leaves out thermal and zero-point expansion."]}, "run_times": {"this_property": ["Our DFT code, r²SCAN DFPT permittivity and Born charges with their ground state (56 atoms, 24 k-points, further k-points of its own for the field's response): 34 s on 16 vCPUs (Intel Xeon).", "Our DFT code, RPA@r²SCAN dielectric matrix at one q-point with its ground state (56 atoms, 2 k-points, 2,216 empty bands, 100 eV screening cutoff): 2.5 min on 16 vCPUs (Intel Xeon).", "Our DFT code, DD-RSH-CAM single point (56 atoms, 12 k-points): 60 s on 16 vCPUs (AMD EPYC).", "Our DFT code, r²SCAN single point, 2 runs (56 atoms): 7 s (24 k-points) and 13 s (80 k-points) on 16 vCPUs (AMD EPYC).", "Our DFT code, r²SCAN single point with band energies, 2 runs (56 atoms, 24 k-points): 8 s (bands at 10 k-points) and 13 s (bands at 55 k-points) on 16 vCPUs (AMD EPYC).", "Our DFT code, HSE06 single point (56 atoms, 12 k-points): 68 s on 16 vCPUs (AMD EPYC).", "Our DFT code, r²SCAN single point with band energies (56 atoms, 48 k-points, bands at 4 k-points): 26 s on 16 vCPUs (Intel Xeon).", "Our DFT code, r²SCAN DFPT Γ-point phonons, permittivity and Born charges with their ground state (56 atoms, 24 k-points, further k-points of its own for the field's response): 1.8 min on 16 vCPUs (Intel Xeon).", "pydefect, finite-size charge corrections, 15 runs: 2 to 3 s each on 4 vCPUs (AMD EPYC), summing to 34 s.", "Its runs, timed or not, include those on the perfect crystal, and the semilocal search for the defect's structures."]}}